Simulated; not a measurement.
{"material": "Hf(0001) on NiSi₂(111) (fluorite structure)", "family": "metal films on ceramics with which they would react", "design": {"metal": "Hf(0001)", "substrate": "NiSi2(111)"}, "interface": "Hf(0001) on NiSi₂(111) (fluorite structure)", "metal_structure": "hcp", "model": "A clean film on a clean face, at 0 K. It is strained to a common cell with at least six of its atoms to a layer, and never to a smaller one or a multiple of that, even where the two lattices match, so it usually meets the face at many different sites. The work of adhesion is the work to part them, or twice the metal's surface energy if that is less. The contact angle follows from it by the Young–Dupré equation.", "method": "r²SCAN+rVV10 with PAW at 450 eV, in the DFT code. The learned potential PET-MAD searched for the face's reconstruction and the film's placing, and DFT relaxed the lowest that it found, with the ceramic's lower half held and the film's outer layers rigid. There is no dipole correction. Each material's crystal and surface energy, and an insulator's band edges, were calculated once beforehand, and aren't among this design's timed runs.", "check_against_measurements": {"summary": "This method failed its check. On 45 pairs that would react, changes in the work of adhesion were 1.3 J/m² from those of liquid drops, mostly read at second hand, where 0.45 was allowed and predicting none gives 0.94. Under half of the large changes had the right sign. The drops' works were divided by 0.78, for temperature. A real drop lies on the products of its reaction, while this film lies on the unreacted crystal. The angle was not scored, and the height and any barrier are unchecked.", "properties": {}}, "work_of_adhesion_J_per_m2": 3.58, "work_to_part_J_per_m2": 3.58, "work_to_part_before_sides_relax_J_per_m2": 4.16, "work_to_part_by_PET_MAD_J_per_m2": 3.35, "given_back_as_sides_relax_J_per_m2": {"film": 0.32, "ceramic": 0.26}, "contact_angle_degrees": 49, "metal_surface_energy_J_per_m2": 2.17, "ceramic_surface_energy_mean_of_both_faces_J_per_m2": 1.33, "first_layer_above_highest_ceramic_atom_angstrom": 1.96, "first_layer_to_nearest_ceramic_atom": {"Hf–Si": {"least_angstrom": 2.53, "mean_angstrom": 2.66, "film_atoms": 13, "film_atoms_near_the_least": 13, "near_means_within_angstrom": 0.35}, "Hf–Ni": {"least_angstrom": 2.91, "mean_angstrom": 3.1, "film_atoms": 13, "film_atoms_near_the_least": 10, "near_means_within_angstrom": 0.35}}, "in_the_top_angstrom_of_a_cell_of_the_bare_face": "1 Si and 1 Ni", "area_angstrom2": 112.6, "film_principal_strains": [-0.0071, -0.0071], "angle_as_laid_between_film_shortest_in_plane_bond_and_face_shortest_repeat_degrees": 13.9, "k_mesh": [3, 3, 1], "crystals": ["NiSi₂ is indexed in Fm-3m, with a = 5.376 Å, as DFT relaxed it. It started from the Crystallography Open Database's entry 1537763, which PET-MAD relaxed first."], "structure_relaxed_by_PET_MAD": {"cell_angstrom": [[11.405, 0.0, 0.0], [5.702, 9.877, 0.0], [0.0, 0.0, 28.328]], "elements": ["Si", "Si", "Si", "Si", "Si", "Si", "Si", "Si", "Si", "Ni", "Ni", "Ni", "Ni", "Ni", "Ni", "Ni", "Ni", "Ni", "Si", "Si", "Si", "Si", "Si", "Si", "Si", "Si", "Si", "Si", "Si", "Si", "Si", "Si", "Si", "Si", "Si", "Si", "Ni", "Ni", "Ni", "Ni", "Ni", "Ni", "Ni", "Ni", "Ni", "Si", "Si", "Si", "Si", "Si", "Si", "Si", "Si", "Si", "Si", "Si", "Si", "Si", "Si", "Si", "Si", "Si", "Si", "Ni", "Ni", "Ni", "Ni", "Ni", "Ni", "Ni", "Ni", "Ni", "Si", "Si", "Si", "Si", "Si", "Si", "Si", "Si", "Si", "Hf", "Hf", "Hf", "Hf", "Hf", "Hf", "Hf", "Hf", "Hf", "Hf", "Hf", "Hf", "Hf", "Hf", "Hf", "Hf", "Hf", "Hf", "Hf", "Hf", "Hf", "Hf", "Hf", "Hf", "Hf", "Hf", "Hf", "Hf", "Hf", "Hf", "Hf", "Hf", "Hf", "Hf", "Hf", "Hf", "Hf", "Hf", "Hf", "Hf", "Hf", "Hf", "Hf", "Hf", "Hf", "Hf", "Hf", "Hf", "Hf", "Hf", "Hf", "Hf"], "positions_angstrom": [[3.792, 2.19, 5.5], [5.692, 5.482, 5.5], [7.593, 8.774, 5.5], [7.593, 2.19, 5.5], [9.494, 5.482, 5.5], [11.395, 8.774, 5.5], [11.395, 2.19, 5.5], [13.295, 5.482, 5.5], [15.196, 8.774, 5.5], [1.894, 1.094, 6.205], [3.795, 4.387, 6.205], [5.696, 7.679, 6.205], [5.696, 1.094, 6.205], [7.597, 4.387, 6.205], [9.497, 7.679, 6.205], [9.497, 1.094, 6.205], [11.398, 4.387, 6.205], [13.299, 7.679, 6.205], [17.101, 9.874, 6.907], [13.299, 3.289, 6.907], [15.2, 6.582, 6.907], [9.498, 9.874, 6.907], [5.696, 3.289, 6.907], [7.597, 6.582, 6.907], [13.299, 9.874, 6.907], [9.498, 3.289, 6.907], [11.399, 6.582, 6.907], [1.898, 1.096, 8.491], [3.799, 4.388, 8.491], [5.7, 7.68, 8.491], [5.7, 1.096, 8.491], [7.601, 4.388, 8.491], [9.501, 7.68, 8.491], [9.501, 1.096, 8.491], [11.402, 4.388, 8.491], [13.303, 7.68, 8.491], [0.0, 0.0, 9.264], [1.901, 3.292, 9.264], [3.802, 6.584, 9.264], [3.802, 0.0, 9.264], [5.702, 3.292, 9.264], [7.603, 6.584, 9.264], [7.603, 0.0, 9.264], [9.504, 3.292, 9.264], [11.405, 6.584, 9.264], [3.788, 2.174, 10.01], [5.696, 5.462, 10.064], [7.597, 8.775, 9.944], [7.605, 2.2, 10.086], [9.496, 5.507, 9.965], [11.428, 8.772, 10.068], [11.39, 2.217, 10.058], [13.307, 5.482, 10.095], [15.225, 8.778, 10.024], [17.147, 9.979, 11.583], [13.29, 3.278, 11.611], [15.248, 6.568, 11.632], [9.545, 9.746, 11.577], [5.659, 3.208, 11.611], [7.475, 6.582, 11.571], [13.382, 9.898, 11.626], [9.447, 3.385, 11.613], [11.444, 6.599, 11.604], [3.745, 2.005, 12.29], [5.61, 5.351, 12.443], [7.576, 8.765, 12.174], [7.585, 2.231, 12.455], [9.406, 5.652, 12.201], [11.58, 8.702, 12.457], [11.376, 2.373, 12.43], [13.31, 5.463, 12.513], [15.345, 8.847, 12.327], [1.765, 0.984, 13.141], [3.698, 4.088, 13.089], [5.82, 7.626, 13.158], [5.6, 0.964, 13.104], [7.66, 4.56, 13.222], [9.471, 7.804, 13.142], [9.58, 1.166, 13.092], [11.161, 4.66, 13.141], [13.632, 7.679, 13.144], [11.254, 1.097, 15.28], [14.379, 1.937, 15.258], [14.916, 5.16, 15.39], [15.693, 8.133, 15.278], [17.182, 3.016, 14.702], [17.88, 5.894, 15.323], [18.974, 8.718, 15.105], [20.306, 3.086, 15.102], [20.954, 6.074, 15.167], [21.914, 9.276, 15.298], [23.463, 3.997, 15.414], [23.904, 7.01, 15.325], [19.099, 0.199, 14.693], [17.185, 9.177, 17.746], [14.538, 0.103, 17.744], [15.488, 3.181, 17.714], [16.259, 6.246, 17.822], [17.61, 0.94, 17.536], [18.515, 3.89, 17.606], [19.376, 6.941, 17.734], [20.675, 1.502, 17.673], [21.532, 4.542, 17.725], [22.352, 7.623, 17.795], [12.408, 2.316, 17.804], [13.197, 5.416, 17.832], [25.357, 8.476, 17.677], [11.021, 1.096, 20.314], [14.091, 1.856, 20.314], [14.968, 4.895, 20.314], [15.846, 7.934, 20.314], [17.162, 2.616, 20.314], [18.039, 5.655, 20.314], [18.916, 8.694, 20.314], [20.232, 3.376, 20.314], [21.11, 6.415, 20.314], [21.987, 9.454, 20.314], [23.303, 4.136, 20.314], [24.18, 7.174, 20.314], [19.355, 0.337, 20.314], [17.162, 9.201, 22.828], [14.53, 0.084, 22.828], [15.407, 3.123, 22.828], [16.285, 6.162, 22.828], [17.6, 0.843, 22.828], [18.478, 3.882, 22.828], [19.355, 6.921, 22.828], [20.671, 1.603, 22.828], [21.548, 4.642, 22.828], [22.426, 7.681, 22.828], [12.337, 2.363, 22.828], [13.214, 5.402, 22.828], [25.496, 8.441, 22.828]]}, "structure_relaxed_by_DFT": {"cell_angstrom": [[11.405, 0.0, 0.0], [5.702, 9.877, 0.0], [0.0, 0.0, 28.328]], "elements": ["Si", "Si", "Si", "Si", "Si", "Si", "Si", "Si", "Si", "Ni", "Ni", "Ni", "Ni", "Ni", "Ni", "Ni", "Ni", "Ni", "Si", "Si", "Si", "Si", "Si", "Si", "Si", "Si", "Si", "Si", "Si", "Si", "Si", "Si", "Si", "Si", "Si", "Si", "Ni", "Ni", "Ni", "Ni", "Ni", "Ni", "Ni", "Ni", "Ni", "Si", "Si", "Si", "Si", "Si", "Si", "Si", "Si", "Si", "Si", "Si", "Si", "Si", "Si", "Si", "Si", "Si", "Si", "Ni", "Ni", "Ni", "Ni", "Ni", "Ni", "Ni", "Ni", "Ni", "Si", "Si", "Si", "Si", "Si", "Si", "Si", "Si", "Si", "Hf", "Hf", "Hf", "Hf", "Hf", "Hf", "Hf", "Hf", "Hf", "Hf", "Hf", "Hf", "Hf", "Hf", "Hf", "Hf", "Hf", "Hf", "Hf", "Hf", "Hf", "Hf", "Hf", "Hf", "Hf", "Hf", "Hf", "Hf", "Hf", "Hf", "Hf", "Hf", "Hf", "Hf", "Hf", "Hf", "Hf", "Hf", "Hf", "Hf", "Hf", "Hf", "Hf", "Hf", "Hf", "Hf", "Hf", "Hf", "Hf", "Hf", "Hf", "Hf"], "positions_angstrom": [[3.792, 2.19, 5.5], [5.692, 5.482, 5.5], [7.593, 8.774, 5.5], [7.593, 2.19, 5.5], [9.494, 5.482, 5.5], [11.395, 8.774, 5.5], [11.395, 2.19, 5.5], [13.295, 5.482, 5.5], [15.196, 8.774, 5.5], [1.894, 1.094, 6.205], [3.795, 4.387, 6.205], [5.696, 7.679, 6.205], [5.696, 1.094, 6.205], [7.597, 4.387, 6.205], [9.497, 7.679, 6.205], [9.497, 1.094, 6.205], [11.398, 4.387, 6.205], [13.299, 7.679, 6.205], [17.101, 9.874, 6.907], [13.299, 3.289, 6.907], [15.2, 6.582, 6.907], [9.498, 9.874, 6.907], [5.696, 3.289, 6.907], [7.597, 6.582, 6.907], [13.299, 9.874, 6.907], [9.498, 3.289, 6.907], [11.399, 6.582, 6.907], [1.898, 1.096, 8.491], [3.799, 4.388, 8.491], [5.7, 7.68, 8.491], [5.7, 1.096, 8.491], [7.601, 4.388, 8.491], [9.501, 7.68, 8.491], [9.501, 1.096, 8.491], [11.402, 4.388, 8.491], [13.303, 7.68, 8.491], [0.0, 0.0, 9.264], [1.901, 3.292, 9.264], [3.802, 6.584, 9.264], [3.802, 0.0, 9.264], [5.702, 3.292, 9.264], [7.603, 6.584, 9.264], [7.603, 0.0, 9.264], [9.504, 3.292, 9.264], [11.405, 6.584, 9.264], [3.79, 2.174, 10.022], [5.686, 5.461, 10.101], [7.599, 8.776, 9.963], [7.597, 2.203, 10.108], [9.493, 5.509, 9.986], [11.428, 8.776, 10.084], [11.39, 2.217, 10.081], [13.305, 5.486, 10.105], [15.225, 8.781, 10.044], [17.144, 9.966, 11.571], [13.283, 3.276, 11.61], [15.222, 6.59, 11.627], [9.534, 9.767, 11.567], [5.654, 3.231, 11.598], [7.482, 6.572, 11.57], [13.362, 9.897, 11.604], [9.444, 3.366, 11.594], [11.413, 6.595, 11.602], [3.759, 2.028, 12.291], [5.57, 5.367, 12.479], [7.58, 8.759, 12.189], [7.565, 2.227, 12.463], [9.405, 5.614, 12.223], [11.554, 8.719, 12.453], [11.367, 2.35, 12.444], [13.31, 5.479, 12.459], [15.332, 8.858, 12.338], [1.796, 0.979, 13.108], [3.668, 4.084, 13.112], [5.822, 7.641, 13.15], [5.589, 0.969, 13.137], [7.615, 4.56, 13.199], [9.464, 7.787, 13.119], [9.56, 1.158, 13.076], [11.183, 4.628, 13.109], [13.592, 7.71, 13.116], [11.271, 1.071, 15.24], [14.432, 1.914, 15.204], [14.948, 5.172, 15.396], [15.677, 8.137, 15.233], [17.2, 3.022, 14.729], [17.9, 5.902, 15.328], [19.004, 8.707, 15.096], [20.365, 3.128, 15.021], [20.972, 6.077, 15.137], [21.927, 9.252, 15.296], [23.536, 3.997, 15.37], [23.933, 6.992, 15.319], [19.13, 0.222, 14.734], [17.212, 9.157, 17.67], [14.516, 0.09, 17.695], [15.512, 3.166, 17.62], [16.245, 6.251, 17.782], [17.615, 0.943, 17.487], [18.52, 3.88, 17.531], [19.392, 6.954, 17.683], [20.692, 1.476, 17.549], [21.537, 4.525, 17.62], [22.356, 7.574, 17.734], [12.43, 2.314, 17.733], [13.211, 5.407, 17.803], [25.351, 8.486, 17.594], [11.017, 1.09, 20.263], [14.088, 1.85, 20.263], [14.965, 4.888, 20.263], [15.842, 7.928, 20.263], [17.158, 2.609, 20.263], [18.035, 5.648, 20.263], [18.913, 8.687, 20.263], [20.229, 3.369, 20.263], [21.106, 6.408, 20.263], [21.983, 9.447, 20.263], [23.299, 4.129, 20.263], [24.176, 7.168, 20.263], [19.351, 0.33, 20.263], [17.158, 9.194, 22.776], [14.526, 0.077, 22.776], [15.404, 3.116, 22.776], [16.281, 6.155, 22.776], [17.597, 0.837, 22.776], [18.474, 3.876, 22.776], [19.351, 6.915, 22.776], [20.667, 1.596, 22.776], [21.545, 4.635, 22.776], [22.422, 7.674, 22.776], [12.333, 2.356, 22.776], [13.21, 5.395, 22.776], [25.492, 8.434, 22.776]]}, "notes_on_the_results": {"warnings": ["The ceramic itself would cleave for less than the work of adhesion, at 2.67 J/m².", "By PET-MAD's energies of known phases, these two would react, by 0.69 eV an atom. This is their contact before any new phase has grown."]}, "run_times": ["search of a film's placings with PET-MAD (133 atoms): 70 s on 16 vCPUs (AMD EPYC).", "r²SCAN+rVV10 relaxation of a slab, 5 runs (52 to 133 atoms): 69 to 1,847 s each on 16 vCPUs (Intel Xeon)."]}